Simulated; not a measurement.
{"formula": "Ca2CuFeO3Se", "space_group": "P4/nmm", "property": "magnetic ordering temperature, exchange couplings and magnons", "method": {"name": "r²SCAN fit to collinear orders' energies, with a classical Monte Carlo", "program": "The DFT code and UppASD 6.0.2", "known_error": "On insulators in our tests, it came within a quarter of the measured ordering temperature for 8 of 17, and was mostly too high."}, "notes": ["The couplings are from the energies of collinear orders, with the relaxed crystal held. 11 runs were made, in cells of up to 32 atoms. The k-meshes have 40 to 98 points.", "The Curie–Weiss temperature is much rougher than an ordering temperature, and can have the wrong sign where couplings compete.", "A coupling's neighbours are the number of such pairs that an atom of its first site has, on average.", "With the same couplings, quantum spins S would have mean-field and Curie–Weiss temperatures (S + 1)/S times as large as these classical ones.", "For Cr, Mn, Fe and Ni, r²SCAN's couplings are about 1.2 to 2.2 times too strong (judging by Alaei et al., arXiv:2504.15764). Classical spins order too low, which partly hides that in the temperature.", "The remaining notes are on the crystal's structure and ground state.", "r²SCAN can choose the wrong magnetic order, or give one to a crystal that really has none."], "caution": "Some of these results are doubtful; see the notes after them.", "values": {"neel_temperature_K": 452, "mean_field_temperature_K": 1050, "curie_weiss_temperature_K": -1060, "model_keeps_the_order": true, "magnon_bandwidth_meV": 114, "fastest_magnon_speed_km_per_s": 47, "mean_spins_with_what_they_induce_μB": {"Fe": 4.8}, "chief_couplings": [{"pair": "Fe–Fe", "distance_Å": 3.84, "neighbours": 4, "spins": "opposed", "J_meV": -67.9}, {"pair": "Fe–Fe", "distance_Å": 6.25, "neighbours": 4, "spins": "half opposed", "J_meV": -0.6}, {"pair": "Fe–Fe", "distance_Å": 10.08, "neighbours": 4, "spins": "half opposed", "J_meV": -0.2}]}, "structure": {"origin_choice": 2, "cell": {"a": 3.835, "c": 15.341}, "sites": [["Ca", "2c", 0.25, 0.25, 0.199], ["Ca", "2c", 0.25, 0.25, 0.4158], ["Cu", "2a", 0.75, 0.25, 0], ["Fe", "2c", 0.25, 0.25, 0.6836], ["O", "2c", 0.25, 0.25, 0.5608], ["O", "4f", 0.75, 0.25, 0.2947], ["Se", "2c", 0.25, 0.25, 0.896]], "relaxed_in": "r²SCAN", "starting_structure": "a calculated one from the Open Quantum Materials Database"}, "ground_state": {"method": "r²SCAN", "program": "dft", "energy_above_hull_meV_per_atom": 11, "magnetic_order": "antiferromagnetic"}, "notes_on_the_results": {"notes": ["They are fitted to E = −Σ J e·e over pairs of unit vectors, so a positive J favours parallel spins. There are 4 couplings, out to 10.1 Å, which take in those of longer bonds. Of the couplings, 1 is too small to tell from none, and taken as none. The fit has no separate term for one bond within that reach. The fit misses the energies by 0.03 meV per spin, where those energies span 270 meV per spin.", "All of one atom's couplings add up to: Fe +272 meV. In such a sum each counts as positive where it favours this order. In the model, parallel spins lie 273 meV per spin above this order, with the structure held.", "In the model this order is stable against every small turn, so no spiral, canting or other order lies lower.", "Its layers or chains are hardly coupled, or their couplings cancel, and a lone layer or chain of such spins never quite orders. So the Monte Carlo's figure is only an estimate: the temperature at which the order spreads across the finite sample that was simulated, or across one of its layers. Whether and where the real crystal orders would depend on its anisotropy and on quantum fluctuations, which are left out.", "The magnons are from linear spin-wave theory without anisotropy. The long waves' speed in the slowest direction couldn't be settled.", "The remaining notes are on the crystal's structure and ground state.", "Without a U, the gap in r²SCAN of a compound with moments on an open d shell can be several times too narrow."]}, "run_times": {"this_property": ["r²SCAN single point, 9 runs (32 atoms, spin-polarised): from 16 s (40 k-points) to 57 s (50 k-points) on 16 vCPUs, summing to 5.5 min.", "r²SCAN single point, 2 runs (16 atoms, 98 k-points, spin-polarised): 23 to 34 s each on 4 vCPUs (AMD EPYC).", "UppASD, classical Heisenberg Monte Carlo temperature scan with the model's ground state and spin waves (4 spins and 24 couplings per cell, supercells of some thousands of spins): 31 s on 16 vCPUs (AMD EPYC).", "Together these used 1.7 vCPU-hours."]}}